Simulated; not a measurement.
{"formula": "HoNiSn2", "space_group": "Pnma", "property": "Bader charges", "method": {"name": "r²SCAN, with Bader's analysis of the density", "program": "our DFT code", "known_error": "In our tests on ten compounds of lanthanides with 4f in the core, our DFT code's charge on the lanthanide was 0.03 to 0.08 e higher than VASP's, and no other element's differed by more."}, "notes": ["Sites are numbered by element in the order of the structure's list, and are given only where an element's atoms differ by 0.05 e or more.", "A Bader charge is not an oxidation state: in a salt it's usually smaller, and in an alloy it also counts how the atoms share the space.", "Our own script averages the atoms' charges, and gives any maximum of the density on a bond between two like atoms of a non-metal or metalloid to those atoms.", "Electrons between the atoms, as in an electride, count as an atom's unless the density has a maximum there.", "The values leave out spin–orbit coupling.", "The remaining notes are on the crystal's structure and ground state.", "Ho is calculated as trivalent, with its 4f electrons held in the core, so their moment and levels are left out. Its PAW file is pslibrary's, regenerated with an added f projector that was set by agreement with VASP.", "The ground state's values with spin–orbit coupling are our DFT code's without it, plus the changes that VASP finds in r²SCAN, since our DFT code can't add it with our PAW files that hold 4f electrons in the core."], "caution": "The crystal's structure or ground state is in some doubt; see the notes after the results.", "values": {"mean_charges_e": {"Ho": 1.53, "Ni": -0.74, "Sn": -0.39}, "charges_of_unlike_sites_e": {"Ho1": 1.53, "Ho2": 1.49, "Ho3": 1.58, "Sn1": -0.23, "Sn2": -0.39, "Sn3": -0.9, "Sn4": -0.23, "Sn5": -0.33, "Sn6": -0.29}, "mean_basin_volumes_Å3": {"Ho": 17.3, "Ni": 16.5, "Sn": 25.8}}, "structure": {"cell": {"a": 15.986, "b": 4.396, "c": 14.56}, "sites": [["Ho", "4c", 0.1255, 0.25, 0.2284], ["Ho", "4c", 0.151, 0.25, 0.9726], ["Ho", "4c", 0.3545, 0.25, 0.106], ["Ni", "4c", 0.1947, 0.25, 0.7471], ["Ni", "4c", 0.2002, 0.25, 0.4555], ["Ni", "4c", 0.448, 0.25, 0.6051], ["Sn", "4c", 0.0332, 0.25, 0.7416], ["Sn", "4c", 0.0437, 0.25, 0.4505], ["Sn", "4c", 0.2854, 0.25, 0.6056], ["Sn", "4c", 0.3144, 0.25, 0.3248], ["Sn", "4c", 0.3253, 0.25, 0.871], ["Sn", "4c", 0.4794, 0.25, 0.4224]], "relaxed_in": "r²SCAN", "starting_structure": "a calculated one from the Materials Project"}, "ground_state": {"method": "r²SCAN", "program": "our DFT code", "energy_above_hull_meV_per_atom": 0, "magnetic_order_without_4f_moments": "none"}, "notes_on_the_results": {"notes": ["The remaining notes are on the crystal's structure and ground state.", "Learned potentials relaxed some other structures of this formula and put them higher, and DFT didn't calculate them, so one may still be lower."]}, "run_times": {"this_property": ["Our DFT code, r²SCAN single point with Bader charges (48 atoms, 108 k-points): 3.9 min on 16 vCPUs (Intel Xeon)."]}}